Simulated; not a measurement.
{"formula": "Zn2FeAl3O8", "space_group": "R-3m", "property": "surface energy and band edges", "of": {"face": "(0 1 -1 5)", "termination": "half a plane of Al, with 2 O at 0.47 Å beneath it as cut"}, "method": {"name": "r²SCAN+U (U = 2.5 eV on Fe) on a slab, with HSE06 for the band edges that are marked so", "program": "dft", "known_error": "Magnets with a gap are untested, and on ten faces of other crystals ionisation energies were on average 0.8 eV too low in r²SCAN and 0.4 eV off in HSE06, and up to 1.7 and 1.1 too low. No slab in those tests had a U."}, "notes": ["The slab was started in the crystal's magnetic order, and no other was tried at the face.", "The band edges are the crystal's own, and leave out the face's states in the gap.", "The moments are sizes, for each element's outermost atoms, however deep those lie. Each is within a sphere whose radius is about 0.4 of its atom's shortest bond, so a change in that bond at the face changes the value by that alone.", "The cut leaves half of one plane on each side, and a face that ends in a whole plane can have very different values.", "The cut breaks 12.7 Al–O (1.91 to 1.94 Å), 3.6 Fe–O (2.01 Å) and 3.6 Zn–O (1.98 Å) bonds per nm², for the two new faces together.", "With a U, the d or f electrons at a face may have several states, and no other was sought.", "The slab is bare and stoichiometric. A learned potential (PET-OMat) chose its cut and starting positions, from which r²SCAN+U relaxed it, with its middle held. A reconstruction may have been missed.", "The remaining notes are on the crystal's structure and ground state.", "In our tests on oxides, the gap in r²SCAN with a U missed measured ones by 0.5 eV on average, and was about as often too wide as too narrow.", "r²SCAN+U can choose the wrong magnetic order, or give one to a crystal that really has none."], "caution": "Some of these results are doubtful; see the notes after them.", "structure": {"cell": {"a": 5.745, "c": 14.334}, "sites": [["Zn", "6c", 0, 0, 0.3743], ["Fe", "3a", 0, 0, 0], ["Al", "9d", 0.5, 0, 0.5], ["O", "6c", 0, 0, 0.2364], ["O", "18h", 0.1516, 0.8484, 0.0927]], "relaxed_in": "r²SCAN+U (U = 2.5 eV on Fe)", "starting_structure": "a calculated one, made by putting other elements into a structure from the Materials Project or the Crystallography Open Database and relaxing it with the learned potential PET-OMat", "slab": {"atoms": 224, "thickness_A": 19.9, "surface_cell": {"a": 5.74, "b": 19.14, "gamma": 90.0}}}, "values": {"surface_energy_J_per_m2": 1.94, "ionisation_energy_eV": 6.7, "electron_affinity_eV": 4.03, "ionisation_energy_hse06_eV": 7.44, "electron_affinity_hse06_eV": 3.71, "gap_at_face_eV": 0.72, "filled_surface_states_above_valence_top_eV": 1.1, "empty_surface_states_below_conduction_bottom_eV": 0.86, "tensile_surface_stress_averaged_over_directions_N_per_m": 0.5, "outer_atoms_move_out_from_slab_middle_A": {"Al": -0.56}, "moment_within_spheres_of_topmost_atoms_μB": {"Fe": {"least": 2.98, "greatest": 3.38}}, "their_moment_within_spheres_in_the_crystal_μB": {"Fe": 4.0}}, "ground_state": {"method": "r²SCAN+U", "program": "dft", "energy_above_hull_meV_per_atom": 10, "magnetic_order": "antiferromagnetic"}, "notes_on_the_results": {"notes": ["Another cut of this face, which the learned potential puts about as low or lower, wasn't calculated to the end or failed a check."]}, "run_times": {"this_property": ["The learned potential PET-OMat, first guess at the structure, which DFT may not use (28 atoms): 9 s on 4 vCPUs (Intel Xeon).", "The learned potential PET-OMat, screening and relaxations of candidate slabs, 8 runs: from 9 s (at most 96 atoms) to 9.1 min (at most 200 atoms, 8 faces) on 16 vCPUs, summing to 22 min.", "r²SCAN+U relaxation in a fixed cell, 5 runs (spin-polarised, cell with vacuum): from 53 s (84 atoms, 6 k-points, 5 steps) to 11 min (168 atoms, 9 k-points, 7 steps) on 16 vCPUs (AMD EPYC), summing to 29 min.", "r²SCAN+U relaxation in a fixed cell (224 atoms, 14 k-points, spin-polarised, cell with vacuum, 6 steps): 22 min on 32 vCPUs (AMD EPYC).", "r²SCAN+U single point, 21 runs (spin-polarised): from 9 s (28 atoms, 80 k-points) to 26 min (168 atoms, 40 k-points, cell with vacuum) on 16 vCPUs (AMD EPYC), summing to 1.9 h.", "r²SCAN+U single point (28 atoms, 54 k-points, spin-polarised): 29 s on 4 vCPUs (AMD EPYC).", "r²SCAN+U single point, 3 runs (224 atoms, 30 k-points, spin-polarised, cell with vacuum): 13 to 77 min each on 32 vCPUs, summing to 2.0 h.", "r²SCAN+U single point, 2 runs (28 atoms, spin-polarised): 30 s (48 k-points) and 5.2 min (140 k-points) on 4 vCPUs (AMD EPYC).", "r²SCAN+U single point (28 atoms, 810 k-points, spin-polarised): 12 s on one H100 GPU.", "r²SCAN+U single point (140 atoms, 30 k-points, spin-polarised, cell with vacuum): 19 min on 32 vCPUs (AMD EPYC).", "r²SCAN+U single point (140 atoms, 10 k-points, spin-polarised, cell with vacuum): 3.6 min on 16 vCPUs (AMD EPYC).", "r²SCAN+U single point with band energies, 3 runs (spin-polarised, cell with vacuum): from 3.5 min (140 atoms, 8 k-points, bands at 18 k-points) to 12 min (168 atoms, 9 k-points, bands at 14 k-points) on 16 vCPUs (AMD EPYC), summing to 25 min.", "r²SCAN+U single point with band energies (28 atoms, 32 k-points, bands at 1 k-point, spin-polarised): 18 s on 4 vCPUs (AMD EPYC).", "r²SCAN+U single point with band energies (224 atoms, 30 k-points, bands at 14 k-points, spin-polarised, cell with vacuum): 53 min on 32 vCPUs (Intel Xeon).", "HSE06 single point with band energies (28 atoms, 32 k-points, bands at 2 k-points, spin-polarised): 47 s on 16 vCPUs (AMD EPYC).", "HSE06 single point, 3 runs (spin-polarised, cell with vacuum): from 6.1 min (84 atoms, 6 k-points) to 13 min (112 atoms, 4 k-points) on 16 vCPUs (AMD EPYC), summing to 29 min.", "HSE06 single point (140 atoms, 8 k-points, spin-polarised, cell with vacuum): 35 min on 32 vCPUs (Intel Xeon).", "r²SCAN+U relaxation in a fixed cell, 2 runs (140 atoms, spin-polarised, cell with vacuum): 7.7 min (3 k-points, 7 steps) and 25 min (14 k-points, 6 steps) on 16 vCPUs (AMD EPYC).", "r²SCAN+U relaxation in a fixed cell (140 atoms, 3 k-points, spin-polarised, cell with vacuum, 8 steps): 8 s on one H100 GPU.", "Together these used 201 vCPU-hours and 20 s of an H100.", "These runs were for 8 cuts of its faces together."]}}